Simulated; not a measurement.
{"property": "capture of carriers at a defect's level", "host": "α-Al₂O₃", "formula": "Al2O3", "space_group": "R-3c", "defect": "Ge on a site of Al next to Hf on a site of Al", "symbol": "Ge_Al–Hf_Al", "level": "(+2/+1)", "method": "Every value is calculated by DFT, and not measured, in our plane-wave PAW DFT code. Each is under its method's name: the screened hybrid HSE06; DD-r²SCAN, which is r²SCAN with a share of 1/ε∞ = 0.322 of unscreened exact exchange; the middle-range hybrid HISS; or plain r²SCAN, whose gap is too narrow. The cell has 190 sites, on r²SCAN's lattice, with one mean-value k-point and smooth cutoffs centred on 510 eV (HSE06 and HISS) and 540 eV (DD-r²SCAN and r²SCAN). Each charge's start came from a search of many sites, shapes and spins in r²SCAN and HSE06, on an earlier build. HSE06 relaxed those starts. To find two states that a downhill path joins, one charge's structure is then given the other charge and relaxed. Each method relaxed both states at those spins, and followed each along the line through the minima, with closed shells kept unpolarised. Lower electronic states were searched for at both minima's structures, and not at the other points. The points take a looser SCF tolerance than the default, which moved a test's energy by under 0.2 meV. Where the carrier leaves its orbital on the defect, the difference of the two curves is extended as a straight line. Levels have Kumagai and Oba's correction (Phys. Rev. B 89, 195205), and count from that method's own band edges. The ions beyond the cell are added, as a second vibration that a point charge displaces, to the relaxation energies, Huang–Rhys factors, light, barriers and cross-sections. Cross-sections follow Alkauskas, Yan and Van de Walle (Phys. Rev. B 90, 075202), on each method's anharmonic curves. All take HSE06's electron–phonon coupling with the bands within 26 meV of the edge, uncorrected for the cell's charge, and a point charge's Sommerfeld factor at HSE06's harmonic mean mass. That analysis is by our own code. There is no spin–orbit coupling, dispersion term, vibrational entropy or narrowing of the gap by vibrations.", "lab_check": {"result": "This kind missed most of the marks that were set before it was compared with measurements. Only its levels passed. The figures are HSE06's, mostly for Si, Ge and GaN, and no gate oxide or silicon nitride was checked.", "levels": "Passed in HSE06 and DD-r²SCAN, and missed in the other two. 55 of 57 were found, and missed by 0.13 eV on average (10% of the gap), and by up to 0.67. DD-r²SCAN's missed by 0.13, HISS's by 0.18 and r²SCAN's by 0.28. Differences within a host missed by 0.14 eV, which is 90% of their mean size, though those over 0.2 eV had the right sign in 93% of pairs. The only three in oxides (Ga₂O₃ and ZnO) were all about 0.4 eV too shallow (34 to 71% of their depth). HSE06's gaps of GaN and AlN are 8% too narrow, and the other hybrids' 5 to 16% too wide. Oxides' gaps may be further off.", "relaxation_energies": "Missed. 20 were too large by 0.17 eV on average (53% of the measured mean), as an offset and not a factor, and the other hybrids' were larger still. In GaN about 0.07 eV of that comes from how the measured ones are defined. Changes within a host were good to 28%, and those over 0.1 eV had the right sign in 96% of pairs. Ten phonon energies were 37% too low, largely as they leave out the ions beyond the cell.", "light": "Missed. All 16 energies were too low, by 0.45 eV on average (17%; DD-r²SCAN's missed by 12% and HISS's by 11%) and by up to 1.3 in ZnO, though changes over 0.2 eV within a host all had the right sign. Ten widths in GaN were within 11% on average, but their order was unreliable.", "cross_sections": "Missed badly. 30 of 44 got a value. The 16 that release under three times their relaxation energy were off by a median factor of 10, and by up to 10⁵. The other 14 were off by a median factor of about 6,000, and by up to 10¹⁰ or more, nearly all too low, as were all 7 at attractive centres.", "barriers": "Missed. The cross-sections' own had a value for only 11, which missed by 0.02 eV on average, or as much as their size. Of the 16 classical barriers on the curves, 8 were under 0.1 eV, and the rest were 0.12 to 2.3 eV. So a high barrier or a small cross-section here doesn't show that the real capture is slow."}, "known_error": "A random sample, of 69 levels of 25 defects, was repeated in HSE06 in a cell about twice as large, at one k-point. In gaps over 2 eV the levels moved by 0.3% of the gap on average, the relaxation energies by 1.5% of their mean and the barriers by 5% of theirs. In narrower gaps those were 1.3%, 7% and 27%, the last mostly in a few cases. Cross-sections typically moved under twofold, but at worst by over 10⁵ (in Ge). By the later, fuller set of those repeats, about one in nine distances between the minima, and one in seven Huang–Rhys factors, moved by 10% or more. Searching 26 crossings in all coordinates changed their barriers by about 20% of their mean, and lowered 5 by over 0.1 eV. In a small cell, VASP's HSE06 repeated 172 sums of the two relaxation energies to 0.3% of their mean in the wider gaps, and to 0.5% in the narrower. In one more it ended in another electronic state, and was 55% higher. A barrier that rests on an extended curve is rough. Searching 61 defects again, with three times the random moves, found a lower state at 7 of their 183 stable charges (4%).", "definitions": "Q is the mass-weighted distance along the straight line from the higher charge's minimum (x = 0) to the lower's (x = 1). A charge's relaxation energy is its energy at the other's structure above its own minimum. Its phonon energy is from the cell's curvature along Q about that minimum, and its Huang–Rhys factor counts the phonons in its relaxation. A barrier on the curves is the least classical energy at which the two states meet, with the carrier at its band's edge. Tunnelling or a crossing off the line can make a real activation energy far lower, and a repulsive centre's field adds to it. Marcus's is (released − λ)²/4λ, for the mean relaxation energy λ, where the two are within twofold. A capture is inverted if it releases more than the final charge's relaxation energy. Light's energies are vertical ones, between the level and that band's edge. They're given where they lie in the gap and both charges keep the carrier on the defect, and don't show that it glows. A width is at half height, for a Gaussian. It takes one vibration along the line for all those in the cell, and so is narrower than they would give wherever soft and stiff ones both take part. A cross-section is for direct capture by many phonons alone, into one final structure, and is the coefficient over √(3kT/m), with the density-of-states mass. It leaves out capture through excited or hydrogen-like states, other vibrations, Auger capture and light, so a real one can be far larger. The carrier is taken to be in its band, though many oxides trap holes by themselves. A host's atom between the sites, with an empty site beside it, has sometimes just swung aside by about 1 Å, with its bonds whole. A small v is a vacancy.", "notes_with_values_in_HSE06_unless_they_name_another_method": ["Some of these results are doubtful; see the notes after them."], "band_gap_eV": {"HSE06": 8.11, "DD-r²SCAN": 10.15, "HISS": 9.45, "r²SCAN": 7.15}, "level_above_valence_band_eV": {"HSE06": 5.14, "DD-r²SCAN": 6.2, "HISS": 5.81, "r²SCAN": 4.27}, "distance_between_the_minima_u½Å": {"HSE06": 4.71, "DD-r²SCAN": 5.02, "HISS": 4.91, "r²SCAN": 4.92}, "longest_move_of_an_atom_Å": {"HSE06": 0.28, "DD-r²SCAN": 0.29, "HISS": 0.29, "r²SCAN": 0.3}, "part_of_each_relaxation_energy_from_ions_beyond_the_cell_eV": 0.39, "states": [{"charge": 2, "net_spin_μB": 0, "structure_in_HSE06": "One Hf lies on a 6-fold site of Al, with 6 O at 1.96 to 2.16 Å. One Ge lies on a 6-fold site of Al, with 6 O at 1.82 to 1.99 Å. Those two atoms are 2.88 Å apart.", "relaxation_energy_eV": {"HSE06": 2.42, "DD-r²SCAN": 2.69, "HISS": 2.66, "r²SCAN": 2.37}, "phonon_energy_meV": {"HSE06": 33, "DD-r²SCAN": 34, "HISS": 34, "r²SCAN": 32}, "Huang_Rhys_factor": {"HSE06": 65.0, "DD-r²SCAN": 72.0, "HISS": 70.0, "r²SCAN": 66.0}}, {"charge": 1, "net_spin_μB": 1, "structure_in_HSE06": "One Hf lies on a 6-fold site of Al, with 6 O at 2.03 to 2.07 Å. One Ge lies on a 6-fold site of Al, with 6 O at 1.83 to 2.35 Å. Those two atoms are 2.79 Å apart.", "relaxation_energy_eV": {"HSE06": 2.04, "DD-r²SCAN": 2.21, "HISS": 2.23, "r²SCAN": 1.95}, "phonon_energy_meV": {"HSE06": 27, "DD-r²SCAN": 28, "HISS": 28, "r²SCAN": 26}, "Huang_Rhys_factor": {"HSE06": 65.0, "DD-r²SCAN": 69.0, "HISS": 69.0, "r²SCAN": 63.0}}], "electron_capture": {"reaction": "Ge_Al–Hf_Al(+2) + e⁻ → Ge_Al–Hf_Al(+1)", "centre": "attractive", "energy_released_eV": {"HSE06": 2.97, "DD-r²SCAN": 3.95, "HISS": 3.63, "r²SCAN": 2.88}, "barrier_rests_on_an_extended_curve_in": "HSE06, DD-r²SCAN, HISS and r²SCAN", "barrier_on_the_curves_eV": {"HSE06": 0.07, "r²SCAN": 0.07}, "Marcus's_barrier_eV": {"HSE06": 0.06, "DD-r²SCAN": 0.23, "HISS": 0.14, "r²SCAN": 0.06}, "emitted_light_eV": {"HSE06": 0.93, "DD-r²SCAN": 1.74, "HISS": 1.41, "r²SCAN": 0.93}, "absorbed_light_that_frees_the_carrier_eV": {"HSE06": 5.4, "DD-r²SCAN": 6.64, "HISS": 6.3, "r²SCAN": 5.25}, "doubts_on_the_cross_section": "With the coupling at Ge_Al–Hf_Al(+2) instead, HSE06 gives 2.5e-14 cm², though that coupling may be another orbital's. A value over 1.1e-13 cm² passes what s-wave scattering allows at 300 K, so it only shows that the capture is very fast.", "direct_multiphonon_cross_section_at_300_K_cm²": {"HSE06": 2.8e-13, "DD-r²SCAN": 1.2e-14, "HISS": 6.9e-14, "r²SCAN": 3.8e-13}, "its_range_among_the_hybrids_in_decades": 1.4, "in_HSE06": {"coupling_eV_per_u½Å": 0.065, "coupling_taken_at": "Ge_Al–Hf_Al(+1)", "Sommerfeld_factor_at_300_K": 20.0, "coefficient_at_300_K_cm³_per_s": 5.2e-06, "cross_section_cm²": {"150 K": 3.8e-13, "450 K": 2.5e-13}, "its_activation_energy_near_300_K_eV": -0.01}}, "hole_capture": {"reaction": "Ge_Al–Hf_Al(+1) + h⁺ → Ge_Al–Hf_Al(+2)", "centre": "repulsive", "energy_released_eV": {"HSE06": 5.14, "DD-r²SCAN": 6.2, "HISS": 5.81, "r²SCAN": 4.27}, "Marcus's_barrier_eV": {"HSE06": 0.95, "DD-r²SCAN": 1.44, "HISS": 1.16, "r²SCAN": 0.52}, "emitted_light_eV": {"HSE06": 2.71, "DD-r²SCAN": 3.51, "HISS": 3.15, "r²SCAN": 1.9}, "its_width_at_0_K_eV": {"HSE06": 0.69, "DD-r²SCAN": 0.7, "HISS": 0.71, "r²SCAN": 0.67}, "absorbed_light_that_frees_the_carrier_eV": {"HSE06": 7.18, "DD-r²SCAN": 8.41, "HISS": 8.04, "r²SCAN": 6.22}, "direct_multiphonon_cross_section_at_300_K_cm²": {"HSE06": "under 1e-24", "DD-r²SCAN": "under 1e-24", "HISS": "under 1e-24", "r²SCAN": "under 1e-24"}, "in_HSE06": {"coupling_eV_per_u½Å": 0.0075, "coupling_taken_at": "Ge_Al–Hf_Al(+1)", "Sommerfeld_factor_at_300_K": 0.0013}}, "agreement_between_methods": {"the_level_lies": {"in the gap's upper half": "HSE06, DD-r²SCAN, HISS and r²SCAN"}, "the_lower_barrier_on_the_curves_is": {"the electron's": "HSE06, DD-r²SCAN, HISS and r²SCAN"}, "the_electron's_capture_is": {"inverted": "HSE06, DD-r²SCAN, HISS and r²SCAN"}, "the_hole's_capture_is": {"inverted": "HSE06, DD-r²SCAN, HISS and r²SCAN"}, "range_of_λ_among_the_hybrids_as_percent_of_its_mean": 9}, "atoms_in_HSE06": {"orbital_that_takes_the_carrier": "By Löwdin's projections at x = 0.5 and one k-point, which can make like atoms differ, it has 45% on Ge1 (mostly s), 8% on O9 (mostly p), 8% on O8 (mostly p), 8% on O7 (mostly p), 6% on O2 (mostly p) and 6% on O3 (mostly p), and 1% on the half of the atoms that is furthest from the defect.", "bonds_and_near_distances_that_change_most_Å_from_+2_to_+1": ["O7–Ge1 1.990 → 2.347", "O9–Ge1 1.990 → 2.347", "O8–Ge1 1.990 → 2.347", "Al1–O7 1.938 → 1.829", "Al2–O9 1.938 → 1.829", "O8–Al3 1.938 → 1.829"], "columns": "atom | place at x = 0, in Å from the defect's middle | move to x = 1, in Å | moments at x = 0 and 1, in μB | Bader charges likewise", "nearest_atoms": ["Hf1 | 0.00 0.00 1.44 | 0.00 0.00 -0.28 | 0.00 0.04 | 2.74 2.73", "Ge1 | 0.00 0.00 -1.44 | 0.00 0.00 -0.19 | 0.00 0.36 | 2.58 1.94", "O1 | -0.90 1.37 -2.23 | -0.04 0.05 -0.05 | 0.00 0.06 | -1.56 -1.56", "O2 | -0.74 -1.47 -2.23 | -0.02 -0.06 -0.05 | 0.00 0.06 | -1.56 -1.56", "O4 | 1.83 -0.10 2.12 | -0.06 -0.02 0.03 | 0.00 0.00 | -1.58 -1.62", "O6 | -1.00 -1.54 2.12 | 0.01 0.07 0.03 | 0.00 0.00 | -1.58 -1.61", "O7 | 0.76 -1.28 -0.12 | 0.09 -0.20 0.11 | 0.00 0.11 | -1.54 -1.57", "O8 | -1.49 -0.02 -0.12 | -0.21 0.02 0.11 | 0.00 0.11 | -1.54 -1.57", "O9 | 0.73 1.30 -0.12 | 0.12 0.18 0.11 | 0.00 0.11 | -1.54 -1.57", "Al1 | 2.48 -1.42 0.75 | 0.01 -0.03 0.04 | 0.00 0.01 | 2.59 2.59", "Al2 | -0.01 2.86 0.75 | 0.02 0.02 0.04 | 0.00 0.01 | 2.59 2.59", "Al3 | -2.47 -1.44 0.75 | -0.03 0.01 0.04 | 0.00 0.01 | 2.59 2.59"]}, "curves_in_HSE06": {"columns": "x | Q in u½Å | the cell's energy in eV above its own minimum, of Ge_Al–Hf_Al(+2) | of Ge_Al–Hf_Al(+1). Brackets mark a point that the curve leaves out, as one charge's electrons are changing their state there or before it, and a dash one that wasn't obtained.", "points": ["-0.79 | -3.71 | 2.644 | –", "-0.61 | -2.87 | 1.437 | –", "-0.42 | -1.99 | 0.632 | (2.589)", "-0.24 | -1.12 | 0.182 | (2.065)", "0.00 | 0.00 | 0.000 | (1.647)", "0.25 | 1.18 | 0.164 | 1.057", "0.50 | 2.35 | 0.596 | 0.476", "0.75 | 3.53 | 1.231 | 0.119", "1.00 | 4.71 | 2.030 | 0.000", "1.27 | 5.98 | 3.056 | 0.141", "1.56 | 7.33 | 4.311 | 0.604", "1.85 | 8.69 | 5.749 | 1.405", "2.15 | 10.10 | 7.440 | 2.605"]}, "host_crystal": {"primitive_cell_Å": ["-4.7596 0.0000 0.0000", "2.3798 -4.1219 0.0000", "-2.3798 1.3740 4.3321"], "supercell_matrix": [[-2, -3, -1], [0, 2, -1], [3, 0, -1]], "nearest_image_Å": 12.7, "means_over_directions_in_r²SCAN": {"optical_permittivity": 3.1, "static_permittivity": 10.1, "mean_longitudinal_optical_phonon_meV": 108}, "masses_of_one_band_and_valley_in_HSE06": {"electron": {"density_of_states": 0.38, "harmonic_mean": 0.38}, "hole": {"density_of_states": 2.1, "harmonic_mean": 0.9}}}, "notes_on_the_results": {"notes_with_values_in_HSE06_unless_they_name_another_method": ["This Ge_Al–Hf_Al(+2) lies 0.09 eV above the lowest that was found at that charge, and so is metastable. The level between the two charges' lowest states is at 5.23 eV from the valence band's edge.", "Ge_Al–Hf_Al(+1) is never the lowest charge (a negative U), by at least 0.52 eV: +2 and 0 are equal at 4.71 eV from the valence band's edge.", "In the search for starts this pair at +2 lay above its separated parts at every Fermi level, so there it isn't bound, and would last only while they can't move.", "In HSE06, DD-r²SCAN, HISS and r²SCAN the carrier changes its orbital on the defect between the minima. The curves keep to one orbital, so barriers beyond that change are less sure."]}, "run_times": ["HSE06 relaxation and search for lower electronic states in our DFT code, 4 runs (190 atoms): 21 to 26 s each on one H100.", "HSE06 in our DFT code: both charges' relaxations, the points of both curves, and the searches for lower electronic states (190 atoms): 167 s on one H100.", "HSE06 relaxation of the perfect supercell, and band edges in the primitive cell, in our DFT code (190 atoms): 22 s on one H200.", "HSE06 electron–phonon couplings with the band edges in our DFT code (190 atoms): 117 s on one H100.", "DD-r²SCAN in our DFT code: both charges' relaxations, the points of both curves, and the searches for lower electronic states (190 atoms): 234 s on one H100.", "DD-r²SCAN relaxation of the perfect supercell, and band edges in the primitive cell, in our DFT code (190 atoms): 14 s on one H200.", "HISS in our DFT code: both charges' relaxations, the points of both curves, and the searches for lower electronic states (190 atoms): 338 s on one H100.", "HISS relaxation of the perfect supercell, and band edges in the primitive cell, in our DFT code (190 atoms): 28 s on one H200.", "r²SCAN in our DFT code: both charges' relaxations, the points of both curves, and the searches for lower electronic states (190 atoms): 765 s on 32 vCPUs (AMD EPYC 9755).", "r²SCAN relaxation of the perfect supercell, and band edges in the primitive cell, in our DFT code (190 atoms): 12 s on 32 vCPUs (AMD EPYC)."]}